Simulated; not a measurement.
{"formula": "CaPdZnSi2", "space_group": "I-4m2", "property": "electric field gradients and quadrupole couplings", "method": {"name": "r²SCAN", "program": "our DFT code", "known_error": "In our tests on 74 crystals, 83 quadrupole couplings of various elements lay typically 10% from the measured ones, and within 25% four times in five, though small ones can be far off."}, "notes": ["The gradients are for atoms at rest. Vzz is the tensor's principal value of largest size. A coupling is the size of eQVzz/h, for the isotope's tabulated quadrupole moment Q (Stone, IAEA, INDC(NDS)-0833, 2021).", "The gradient at Pd is what is left of large parts that cancel. In our repeats of gradients over 0.3 × 10²¹ V/m² that passed our other checks, our DFT code's and VASP's sizes differed by over a quarter at 3 of 36 sites of Pd and 12 of 55 of Pt."], "caution": "Some of these results are doubtful; see the notes after them.", "structure": {"cell": {"a": 4.109, "c": 10.266}, "sites": [["Ca", "2a", 0, 0, 0], ["Pd", "2c", 0, 0.5, 0.25], ["Zn", "2d", 0, 0.5, 0.75], ["Si", "4e", 0, 0, 0.3859]], "relaxed_in": "r²SCAN", "starting_structure": "a calculated one from the Open Quantum Materials Database"}, "values": {"sites": {"Ca": {"Vzz_1e21_V_per_m2": 0.51, "asymmetry": 0.0, "isotope": "43Ca", "quadrupole_coupling_size_MHz": 0.499, "highest_NQR_line_MHz": 0.107}, "Pd": {"Vzz_1e21_V_per_m2": -1.41, "asymmetry": 0.0, "isotope": "105Pd", "quadrupole_coupling_size_MHz": 22.4, "highest_NQR_line_MHz": 6.73}, "Zn": {"Vzz_1e21_V_per_m2": -1.24, "asymmetry": 0.0, "Vzz_axis": "along c", "isotope": "67Zn", "quadrupole_coupling_size_MHz": 3.66, "highest_NQR_line_MHz": 1.1}, "Si": {"Vzz_1e21_V_per_m2": 0.23, "asymmetry": 0.73}}}, "ground_state": {"method": "r²SCAN", "program": "our DFT code", "energy_above_hull_meV_per_atom": 0, "magnetic_order": "none"}, "notes_on_the_results": {"notes": ["At Ca, Pd and Si, a coarser mesh of k-points may change the gradient by up to a quarter, or by 0.04 × 10²¹ V/m² where it is small."]}, "run_times": {"this_property": ["Our DFT code, r²SCAN single point with electric field gradients, 2 runs (5 atoms): 21 s (2,048 k-points) and 37 s (4,608 k-points) on 4 vCPUs (AMD EPYC)."]}}